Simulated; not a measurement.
{"property": "capture of carriers at a defect's level", "host": "Hf₀.₅Zr₀.₅O₂ in hafnia's polar orthorhombic form, with Hf and Zr in alternate (001) planes", "formula": "HfZrO4", "space_group": "Pc", "defect": "Sr on a site of Hf next to an interstitial H", "symbol": "Sr_Hf–H_i", "level": "(0/-1)", "series": ["Capture at the levels of Sr_Hf–H_i in Hf₀.₅Zr₀.₅O₂ in hafnia's polar orthorhombic form, with Hf and Zr in alternate (001) planes", "Capture at the (0/-1) level of Sr_Hf in Hf₀.₅Zr₀.₅O₂ in hafnia's polar orthorhombic form, with Hf and Zr in alternate (001) planes, alone and with a neighbouring defect", "Capture at the (0/-1) level of H_i in Hf₀.₅Zr₀.₅O₂ in hafnia's polar orthorhombic form, with Hf and Zr in alternate (001) planes, alone and with a neighbouring defect"], "method": "Every value is calculated by DFT, and not measured, in our plane-wave PAW DFT code. Each is under its method's name: the screened hybrid HSE06; DD-r²SCAN, which is r²SCAN with a share of 1/ε∞ = 0.205 of unscreened exact exchange; the middle-range hybrid HISS; or plain r²SCAN, whose gap is too narrow. The cell has 144 sites, on r²SCAN's lattice, with one mean-value k-point and smooth cutoffs centred on 510 eV (HSE06 and HISS) and 540 eV (DD-r²SCAN and r²SCAN). Each charge's start came from a search of many sites, shapes and spins in r²SCAN and HSE06, on an earlier build. HSE06 relaxed those starts. To find two states that a downhill path joins, one charge's structure is then given the other charge and relaxed. Each method relaxed both states at those spins, and followed each along the line through the minima, with closed shells kept unpolarised. Lower electronic states were searched for at both minima's structures, and not at the other points. The points take a looser SCF tolerance than the default, which moved a test's energy by under 0.2 meV. Where the carrier leaves its orbital on the defect, the difference of the two curves is extended as a straight line. Levels have Kumagai and Oba's correction (Phys. Rev. B 89, 195205), and count from that method's own band edges. The ions beyond the cell are added, as a second vibration that a point charge displaces, to the relaxation energies, Huang–Rhys factors, light, barriers and cross-sections. Cross-sections follow Alkauskas, Yan and Van de Walle (Phys. Rev. B 90, 075202), on each method's anharmonic curves. All take HSE06's electron–phonon coupling with the bands within 26 meV of the edge, uncorrected for the cell's charge, and a point charge's Sommerfeld factor at HSE06's harmonic mean mass. That analysis is by our own code. There is no spin–orbit coupling, dispersion term, vibrational entropy or narrowing of the gap by vibrations.", "lab_check": {"result": "This kind missed most of the marks that were set before it was compared with measurements. Only its levels passed. The figures are HSE06's, mostly for Si, Ge and GaN, and no gate oxide or silicon nitride was checked.", "levels": "Passed in HSE06 and DD-r²SCAN, and missed in the other two. 55 of 57 were found, and missed by 0.13 eV on average (10% of the gap), and by up to 0.67. DD-r²SCAN's missed by 0.13, HISS's by 0.18 and r²SCAN's by 0.28. Differences within a host missed by 0.14 eV, which is 90% of their mean size, though those over 0.2 eV had the right sign in 93% of pairs. The only three in oxides (Ga₂O₃ and ZnO) were all about 0.4 eV too shallow (34 to 71% of their depth). HSE06's gaps of GaN and AlN are 8% too narrow, and the other hybrids' 5 to 16% too wide. Oxides' gaps may be further off.", "relaxation_energies": "Missed. 20 were too large by 0.17 eV on average (53% of the measured mean), as an offset and not a factor, and the other hybrids' were larger still. In GaN about 0.07 eV of that comes from how the measured ones are defined. Changes within a host were good to 28%, and those over 0.1 eV had the right sign in 96% of pairs. Ten phonon energies were 37% too low, largely as they leave out the ions beyond the cell.", "light": "Missed. All 16 energies were too low, by 0.45 eV on average (17%; DD-r²SCAN's missed by 12% and HISS's by 11%) and by up to 1.3 in ZnO, though changes over 0.2 eV within a host all had the right sign. Ten widths in GaN were within 11% on average, but their order was unreliable.", "cross_sections": "Missed badly. 30 of 44 got a value. The 16 that release under three times their relaxation energy were off by a median factor of 10, and by up to 10⁵. The other 14 were off by a median factor of about 6,000, and by up to 10¹⁰ or more, nearly all too low, as were all 7 at attractive centres.", "barriers": "Missed. The cross-sections' own had a value for only 11, which missed by 0.02 eV on average, or as much as their size. Of the 16 classical barriers on the curves, 8 were under 0.1 eV, and the rest were 0.12 to 2.3 eV. So a high barrier or a small cross-section here doesn't show that the real capture is slow."}, "known_error": "A random sample, of 69 levels of 25 defects, was repeated in HSE06 in a cell about twice as large, at one k-point. In gaps over 2 eV the levels moved by 0.3% of the gap on average, the relaxation energies by 1.5% of their mean and the barriers by 5% of theirs. In narrower gaps those were 1.3%, 7% and 27%, the last mostly in a few cases. Cross-sections typically moved under twofold, but at worst by over 10⁵ (in Ge). By the later, fuller set of those repeats, about one in nine distances between the minima, and one in seven Huang–Rhys factors, moved by 10% or more. Searching 26 crossings in all coordinates changed their barriers by about 20% of their mean, and lowered 5 by over 0.1 eV. In a small cell, VASP's HSE06 repeated 172 sums of the two relaxation energies to 0.3% of their mean in the wider gaps, and to 0.5% in the narrower. In one more it ended in another electronic state, and was 55% higher. A barrier that rests on an extended curve is rough. Searching 61 defects again, with three times the random moves, found a lower state at 7 of their 183 stable charges (4%).", "definitions": "Q is the mass-weighted distance along the straight line from the higher charge's minimum (x = 0) to the lower's (x = 1). A charge's relaxation energy is its energy at the other's structure above its own minimum. Its phonon energy is from the cell's curvature along Q about that minimum, and its Huang–Rhys factor counts the phonons in its relaxation. A barrier on the curves is the least classical energy at which the two states meet, with the carrier at its band's edge. Tunnelling or a crossing off the line can make a real activation energy far lower, and a repulsive centre's field adds to it. Marcus's is (released − λ)²/4λ, for the mean relaxation energy λ, where the two are within twofold. A capture is inverted if it releases more than the final charge's relaxation energy. Light's energies are vertical ones, between the level and that band's edge. They're given where they lie in the gap and both charges keep the carrier on the defect, and don't show that it glows. A width is at half height, for a Gaussian. It takes one vibration along the line for all those in the cell, and so is narrower than they would give wherever soft and stiff ones both take part. A cross-section is for direct capture by many phonons alone, into one final structure, and is the coefficient over √(3kT/m), with the density-of-states mass. It leaves out capture through excited or hydrogen-like states, other vibrations, Auger capture and light, so a real one can be far larger. The carrier is taken to be in its band, though many oxides trap holes by themselves. A host's atom between the sites, with an empty site beside it, has sometimes just swung aside by about 1 Å, with its bonds whole. A small v is a vacancy.", "notes_with_values_in_HSE06_unless_they_name_another_method": ["In this host HSE06 traps a hole with no defect, about 0.35 eV from its band's edge. So a defect binds one only by as much as its level is deeper than that.", "Some of these results are doubtful; see the notes after them."], "band_gap_eV": {"HSE06": 5.62, "DD-r²SCAN": 6.33, "HISS": 6.49, "r²SCAN": 4.47}, "level_above_valence_band_eV": {"HSE06": 0.9, "DD-r²SCAN": 1.28, "HISS": 1.37, "r²SCAN": 0.27}, "distance_between_the_minima_u½Å": {"HSE06": 3.2, "DD-r²SCAN": 3.19, "HISS": 3.2, "r²SCAN": 2.96}, "longest_move_of_an_atom_Å": {"HSE06": 0.26, "DD-r²SCAN": 0.26, "HISS": 0.27, "r²SCAN": 0.23}, "part_of_each_relaxation_energy_from_ions_beyond_the_cell_eV": 0.29, "states": [{"charge": 0, "net_spin_μB": 1, "structure_in_HSE06": "One Sr lies on a 7-fold site of Hf, with 8 O at 2.29 to 3.03 Å and 1 H at 2.80 Å. One H lies between the sites, with 1 O at 0.97 Å. Those two atoms are 2.80 Å apart.", "relaxation_is_a_rough_one_from_an_extended_curve_in": "HSE06, DD-r²SCAN and r²SCAN", "relaxation_energy_eV": {"HSE06": 1.23, "DD-r²SCAN": 1.32, "HISS": 1.43, "r²SCAN": 0.92}, "phonon_energy_meV": {"HSE06": 31, "DD-r²SCAN": 32, "HISS": 33, "r²SCAN": 27}, "Huang_Rhys_factor": {"HSE06": 34.0, "DD-r²SCAN": 36.0, "HISS": 38.0, "r²SCAN": 27.0}}, {"charge": -1, "net_spin_μB": 0, "structure_in_HSE06": "One Sr lies on a 7-fold site of Hf, with 8 O at 2.25 to 3.05 Å and 1 H at 2.82 Å. One H lies between the sites, with 1 O at 0.97 Å. Those two atoms are 2.82 Å apart.", "relaxation_energy_eV": {"HSE06": 1.65, "DD-r²SCAN": 1.67, "HISS": 1.75, "r²SCAN": 1.38}, "phonon_energy_meV": {"HSE06": 33, "DD-r²SCAN": 33, "HISS": 34, "r²SCAN": 32}, "Huang_Rhys_factor": {"HSE06": 45.0, "DD-r²SCAN": 45.0, "HISS": 47.0, "r²SCAN": 38.0}}], "electron_capture": {"reaction": "Sr_Hf–H_i(0) + e⁻ → Sr_Hf–H_i(-1)", "centre": "neutral", "energy_released_eV": {"HSE06": 4.71, "DD-r²SCAN": 5.05, "HISS": 5.13, "r²SCAN": 4.2}, "Marcus's_barrier_eV": {"HSE06": 1.87, "DD-r²SCAN": 2.1, "HISS": 1.97, "r²SCAN": 2.03}, "emitted_light_eV": {"HSE06": 3.06, "DD-r²SCAN": 3.37, "HISS": 3.37, "r²SCAN": 2.82}, "its_width_at_0_K_eV": {"HSE06": 0.65, "DD-r²SCAN": 0.65, "HISS": 0.66, "r²SCAN": 0.61}, "direct_multiphonon_cross_section_at_300_K_cm²": {"HSE06": "under 1e-24", "DD-r²SCAN": "under 1e-24", "HISS": "under 1e-24", "r²SCAN": "under 1e-24"}, "in_HSE06": {"coupling_eV_per_u½Å": 0.021, "coupling_taken_at": "Sr_Hf–H_i(0)", "Sommerfeld_factor_at_300_K": 1.0}}, "hole_capture": {"reaction": "Sr_Hf–H_i(-1) + h⁺ → Sr_Hf–H_i(0)", "centre": "attractive", "energy_released_eV": {"HSE06": 0.9, "DD-r²SCAN": 1.28, "HISS": 1.37, "r²SCAN": 0.27}, "barrier_rests_on_an_extended_curve_in": "HSE06, DD-r²SCAN and r²SCAN", "barrier_on_the_curves_eV": {"HSE06": 0.03, "DD-r²SCAN": 0.0, "HISS": 0.0}, "Marcus's_barrier_eV": {"HSE06": 0.05, "DD-r²SCAN": 0.01, "HISS": 0.01, "r²SCAN": 0.17}, "absorbed_light_that_frees_the_carrier_eV": {"HSE06": 2.55, "DD-r²SCAN": 2.96, "HISS": 3.12, "r²SCAN": 1.65}, "doubts_on_the_cross_section": "A value over 1.7e-14 cm² passes what s-wave scattering allows at 300 K, so it only shows that the capture is very fast.", "direct_multiphonon_cross_section_at_300_K_cm²": {"HSE06": 9.2e-14, "DD-r²SCAN": 2.2e-13, "HISS": 2.3e-13, "r²SCAN": 1.8e-15}, "its_range_among_the_hybrids_in_decades": 0.4, "in_HSE06": {"coupling_eV_per_u½Å": 0.028, "coupling_taken_at": "Sr_Hf–H_i(0)", "Sommerfeld_factor_at_300_K": 9.0, "coefficient_at_300_K_cm³_per_s": 6.8e-07, "cross_section_cm²": {"150 K": 1.7e-13, "450 K": 6.3e-14}, "its_activation_energy_near_300_K_eV": -0.02}}, "agreement_between_methods": {"the_level_lies": {"in the gap's lower half": "HSE06, DD-r²SCAN, HISS and r²SCAN"}, "the_lower_barrier_on_the_curves_is": {"the hole's": "HSE06, DD-r²SCAN, HISS and r²SCAN"}, "the_electron's_capture_is": {"inverted": "HSE06, DD-r²SCAN, HISS and r²SCAN"}, "the_hole's_capture_is": {"not inverted": "HSE06, DD-r²SCAN, HISS and r²SCAN"}, "range_of_λ_among_the_hybrids_as_percent_of_its_mean": 10}, "atoms_in_HSE06": {"orbital_that_takes_the_carrier": "By Löwdin's projections at x = 0.5 and one k-point, which can make like atoms differ, it has 51% on O5 (mostly p) and 27% on O12 (mostly p), and 10% on the half of the atoms that is furthest from the defect.", "bonds_and_near_distances_that_change_most_Å_from_0_to_-1": ["O5–O12 2.08 → 2.42", "O12–Zr3 2.202 → 2.074", "Zr2–O5 2.102 → 1.978", "O13–Zr2 2.166 → 2.288", "Hf2–O14 2.054 → 2.139", "O5–Hf2 2.095 → 2.021", "O5–Sr1 2.320 → 2.252"], "columns": "atom | place at x = 0, in Å from the defect's middle | move to x = 1, in Å | moments at x = 0 and 1, in μB | Bader charges likewise", "nearest_atoms": ["Sr1 | -1.38 -0.18 0.17 | 0.02 -0.05 0.01 | 0.04 0.00 | 1.61 1.60", "H1 | 1.38 0.18 -0.17 | 0.03 0.00 -0.04 | 0.00 0.00 | 0.57 0.57", "O1 | 0.72 0.76 -0.58 | 0.00 -0.01 0.00 | 0.00 0.00 | -1.32 -1.32", "O2 | 2.48 -1.19 -1.12 | 0.00 0.01 0.00 | 0.00 0.00 | -1.40 -1.40", "O3 | 3.20 1.47 -0.53 | 0.00 0.00 0.01 | 0.00 0.00 | -1.38 -1.38", "O4 | -2.77 -1.40 1.52 | 0.00 -0.02 0.02 | 0.00 0.00 | -1.37 -1.37", "O5 | -2.15 1.86 -0.62 | -0.07 -0.22 -0.10 | 0.56 0.00 | -1.00 -1.35", "Zr1 | 1.08 -0.36 -2.51 | -0.02 0.00 -0.01 | 0.00 0.00 | 2.73 2.72", "O6 | -0.65 0.77 2.27 | 0.01 -0.01 0.01 | 0.00 0.00 | -1.34 -1.34", "Hf1 | 1.48 2.58 0.17 | -0.02 0.00 0.01 | 0.00 0.00 | 2.77 2.76", "O8 | 0.06 -1.69 1.49 | 0.02 -0.03 0.02 | 0.01 0.00 | -1.37 -1.38", "O9 | 2.65 -1.26 1.39 | 0.01 -0.01 0.00 | 0.00 0.00 | -1.39 -1.39", "O10 | -0.04 -1.75 -1.22 | 0.01 -0.02 -0.01 | 0.00 0.00 | -1.39 -1.39", "O11 | -4.70 0.72 -0.56 | -0.06 0.01 -0.01 | 0.00 0.00 | -1.39 -1.39", "Hf2 | -3.98 2.45 0.21 | 0.12 0.02 -0.10 | 0.00 0.00 | 2.77 2.77", "Zr2 | -1.53 2.46 -2.53 | -0.07 -0.03 0.11 | 0.00 0.00 | 2.72 2.72", "O12 | -2.78 3.78 -1.10 | -0.03 0.17 -0.04 | 0.33 0.00 | -1.18 -1.38", "O13 | 0.03 3.41 -3.71 | 0.00 0.01 0.02 | 0.00 0.00 | -1.39 -1.39", "Zr3 | -4.24 4.80 -2.40 | 0.02 0.00 0.00 | 0.02 0.00 | 2.73 2.73"]}, "curves_in_HSE06": {"columns": "x | Q in u½Å | the cell's energy in eV above its own minimum, of Sr_Hf–H_i(0) | of Sr_Hf–H_i(-1). Brackets mark a point that the curve leaves out, as one charge's electrons are changing their state there or before it, and a dash one that wasn't obtained.", "points": ["-1.37 | -4.38 | 2.605 | (7.744)", "-1.02 | -3.28 | 1.412 | 5.793", "-0.69 | -2.20 | 0.615 | 4.013", "-0.36 | -1.14 | 0.158 | 2.556", "0.00 | 0.00 | 0.000 | 1.364", "0.25 | 0.80 | 0.070 | 0.757", "0.50 | 1.60 | 0.266 | 0.333", "0.75 | 2.40 | 0.550 | 0.082", "1.00 | 3.20 | (0.832) | 0.000", "1.33 | 4.24 | (0.996) | 0.136", "1.68 | 5.39 | – | 0.596", "2.05 | 6.57 | – | 1.397", "2.44 | 7.81 | – | 2.597"]}, "host_crystal": {"primitive_cell_Å": ["0.0000 5.0511 0.0000", "-0.0077 0.0000 5.0781", "5.2654 0.0000 -0.0080"], "supercell_matrix": [[-2, 1, -1], [1, -2, -1], [-1, -2, 1]], "nearest_image_Å": 12.5, "means_over_directions_in_r²SCAN": {"optical_permittivity": 4.88, "static_permittivity": 23.6, "mean_longitudinal_optical_phonon_meV": 83}, "masses_of_one_band_and_valley_in_HSE06": {"electron": {"density_of_states": 1.8, "harmonic_mean": 1.8}, "hole": {"density_of_states": 2.5, "harmonic_mean": 1.7}}}, "notes_on_the_results": {"notes_with_values_in_HSE06_unless_they_name_another_method": ["Sr_Hf–H_i(0) is never the lowest charge (a negative U), by at least 0.21 eV: +1 and -1 are equal at 1.11 eV from the valence band's edge."]}, "run_times": ["HSE06 relaxation and search for lower electronic states in our DFT code, 3 runs (145 atoms): 27 to 43 s each on one H100.", "HSE06 in our DFT code: both charges' relaxations, the points of both curves, and the searches for lower electronic states (145 atoms): 232 s on one H100.", "HSE06 relaxation of the perfect supercell, and band edges in the primitive cell, in our DFT code (144 atoms): 24 s on one H200.", "HSE06 electron–phonon couplings with the band edges in our DFT code (145 atoms): 141 s on one H100.", "DD-r²SCAN in our DFT code: both charges' relaxations, the points of both curves, and the searches for lower electronic states (145 atoms): 439 s on one H100.", "DD-r²SCAN relaxation of the perfect supercell, and band edges in the primitive cell, in our DFT code (144 atoms): 24 s on one H200.", "HISS in our DFT code: both charges' relaxations, the points of both curves, and the searches for lower electronic states (145 atoms): 302 s on one H100.", "HISS relaxation of the perfect supercell, and band edges in the primitive cell, in our DFT code (144 atoms): 34 s on one H200.", "r²SCAN in our DFT code: both charges' relaxations, the points of both curves, and the searches for lower electronic states (145 atoms): 1,336 s on 32 vCPUs (AMD EPYC 9755).", "r²SCAN relaxation of the perfect supercell, and band edges in the primitive cell, in our DFT code (144 atoms): 17 s on 32 vCPUs (AMD EPYC)."]}